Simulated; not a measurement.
{"formula": "AgCl2F2", "space_group": "P4/mbm", "property": "orbital make-up of the electronic states", "method": {"name": "r²SCAN+rVV10, with Löwdin's projections of the states", "program": "our DFT code", "known_error": "In our tests on 61 crystals, our DFT code and VASP agreed within 0.05 eV on a centre and 1 point on a share nine times in ten, but another choice of orbitals often changes a share by 10 to 60% of itself, and typically moves a centre by 0.1 eV, or by 0.3 for an early metal's d and 0.7 for a metal's p."}, "notes": ["Our DFT code projects the states on free atoms' orbitals, made orthogonal by Löwdin's method, and our own script averages over energy, so counts and shares are approximate.", "A shell's centre is the mean energy of the middle 80% of its filled states, over all its element's atoms, and its marks are the means around their 10% and 90% points. Its count includes its share of the bonds, so a formally empty shell has one too.", "What a shell has below the lowest energy that is counted, as in the 2s bands of N, O and F, is left out, so its count can be short.", "Energies are from the valence-band top, and states are counted down to −12 eV. A shell may have gaps between its marks, so its centre is a mean and needn't be a level. Weight in a distant band can pull a mark far out, and the centre too.", "The shares of the highest filled and the lowest empty state are means over any states that are degenerate with them. Those within 0.3 eV can differ, since a flatter band nearby can outweigh that state.", "The rest of the states lies in shells that aren't named, such as most elements' outer s, or in no orbital, as between the atoms. Most metals' empty p shells aren't projected on, so their neighbours' counts and shares take in part of that weight.", "The remaining notes are on the crystal's structure and ground state.", "Without a U, the gap in r²SCAN+rVV10 of a compound with moments on an open d shell can be several times too narrow.", "r²SCAN+rVV10 can choose the wrong magnetic order, or give one to a crystal that really has none."], "structure": {"cell": {"a": 5.674, "c": 5.631}, "sites": [["Ag", "2a", 0, 0, 0], ["Cl", "4h", 0.1243, 0.6243, 0.5], ["F", "4g", 0.3119, 0.8119, 0]], "relaxed_in": "r²SCAN+rVV10", "starting_structure": "a calculated one from the Alexandria database"}, "values": {"filled_shells": {"Ag 4d": {"electrons_per_atom": 9.3, "centre_eV": -2.66, "lower_mark_eV": -5.1, "upper_mark_eV": -1.0}, "Cl 3p": {"electrons_per_atom": 4.8, "centre_eV": -3.12, "lower_mark_eV": -6.2, "upper_mark_eV": -0.8}, "F 2p": {"electrons_per_atom": 5.6, "centre_eV": -3.09, "lower_mark_eV": -5.4, "upper_mark_eV": -1.1}}, "shares_within_0.3_eV_of_the_valence_band_top_percent": {"Ag 4d": 40, "F 2p": 34, "Cl 3p": 23, "the rest": 4}, "shares_within_0.3_eV_of_the_conduction_band_bottom_percent": {"Ag 4d": 57, "F 2p": 36, "Cl 3p": 1, "the rest": 6}, "shares_of_the_highest_filled_state_percent": {"Ag 4d": 49, "F 2p": 47, "Cl 3p": 2, "the rest": 2}, "shares_of_the_lowest_empty_state_percent": {"Ag 4d": 57, "F 2p": 33, "the rest": 10}}, "ground_state": {"method": "r²SCAN+rVV10", "program": "our DFT code", "energy_above_hull_meV_per_atom": 78, "magnetic_order": "antiferromagnetic"}, "run_times": {"this_property": ["Our DFT code, r²SCAN+rVV10 single point with density of states (10 atoms, 5×5×5 k-mesh, 10×10×10 k-mesh for the density of states, spin-polarised): 43 s on 16 vCPUs (Intel Xeon)."]}}